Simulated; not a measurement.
{"formula": "MgTaIr2", "space_group": "Pmmm", "property": "electric field gradients and quadrupole couplings", "method": {"name": "r²SCAN", "program": "dft", "known_error": "These runs use's own PAW data, which differ from the ground state's."}, "notes": ["The gradients are for atoms at rest. Vzz is the tensor's principal value of largest size. A coupling is the size of eQVzz/h, for the isotope's tabulated quadrupole moment Q (Stone, IAEA, INDC(NDS)-0833, 2021).", "Spin–orbit coupling is left out, which can move the gradients at and beside Ta and Ir. In our tests it moved some heavy elements' by next to nothing, and Bi's in Bi₂Se₃ by over half."], "caution": "Some of these results are doubtful; see the notes after them.", "structure": {"cell": {"a": 2.98, "b": 3.459, "c": 6.022}, "sites": [["Mg", "1a", 0, 0, 0], ["Ta", "1c", 0, 0, 0.5], ["Ir", "2t", 0.5, 0.5, 0.2537]], "relaxed_in": "r²SCAN", "starting_structure": "a calculated one from the Alexandria database"}, "values": {"sites": {"Mg": {"Vzz_1e21_V_per_m2": 0.3, "asymmetry": 0.85, "isotope": "25Mg", "quadrupole_coupling_size_MHz": 1.45, "highest_NQR_line_MHz": 0.393}, "Ta": {"Vzz_1e21_V_per_m2": 3.13, "asymmetry": 0.12, "isotope": "181Ta", "quadrupole_coupling_size_MHz": 240, "highest_NQR_line_MHz": 51.4}, "Ir": {"Vzz_1e21_V_per_m2": 16.3, "asymmetry": 0.59, "Vzz_axis": "along b", "isotope": "191Ir", "quadrupole_coupling_size_MHz": 322, "highest_NQR_line_MHz": 170}}}, "ground_state": {"method": "r²SCAN", "program": "dft", "energy_above_hull_meV_per_atom": 52, "magnetic_order": "none"}, "notes_on_the_results": {"notes": ["By Löwdin's projections in the DFT code, Ir's d orbitals hold 8.17 electrons, and dxy + dx²−y² − (dxz + dyz)/2 − dz² is −0.06, with z along the axis of Vzz. These counts move charge from anions to cations, so they compare only between sites with like neighbours, and to about 0.03 electron. A positive imbalance makes Vzz more positive, but uneven p orbitals, which aren't counted, often outweigh it.", "The gradient at Ir is less sure than the known error says.", "At Mg and Ta, a coarser mesh of k-points may change the gradient by up to a quarter, or by 0.04 × 10²¹ V/m² where it is small.", "Where the asymmetry is near 1, Vzz's sign and axis say little.", "The remaining notes are on the crystal's structure and ground state.", "The crystal lies 52 meV per atom above another structure of this formula, one from OQMD in space group I4/mmm."]}, "run_times": {"this_property": ["r²SCAN single point with electric field gradients (4 atoms, 15,548 k-points): 2.8 min on 4 vCPUs (Intel Xeon).", "r²SCAN single point with electric field gradients on a coarser k-mesh as a check (4 atoms, 6,048 k-points): 95 s on 4 vCPUs (Intel Xeon).", "r²SCAN single point (4 atoms, 3,328 k-points): 31 s on 4 vCPUs (Intel Xeon).", "Together these used 20 vCPU-minutes."]}}